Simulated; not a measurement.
{"formula": "Y5Mg3", "space_group": "P4/mmm", "property": "plasma frequency and Fermi velocity", "method": {"name": "r²SCAN", "program": "The DFT code and BoltzTraP2 26.3.1", "known_error": "In our tests on 28 metals, its plasma frequencies missed the measured ones by 13% in the median and were mostly too high, most of all in the magnets Fe and FeSn, at 1.7 and 2.6 times the measured."}, "notes": ["BoltzTraP2 interpolated the bands from 819 irreducible k-points. The sums over the Fermi surface are at 300 K, without spin–orbit coupling. The plasma frequency is Drude's, unscreened. All electrons are taken to have one mean free path λ, which isn't calculated. Correlations that make electrons heavier are left out.", "These are the figures of the magnetic order that is given, and can change much with that order.", "The remaining notes are on the crystal's structure and ground state.", "r²SCAN can give a metal moments that are too large, or that the real one lacks, and can choose the wrong order."], "caution": "The crystal's structure or ground state is in some doubt; see the notes after the results.", "structure": {"cell": {"a": 3.776, "c": 16.499}, "sites": [["Y", "1a", 0, 0, 0], ["Y", "2g", 0, 0, 0.2373], ["Y", "2h", 0.5, 0.5, 0.3816], ["Mg", "1b", 0, 0, 0.5], ["Mg", "2h", 0.5, 0.5, 0.1171]], "relaxed_in": "r²SCAN", "starting_structure": "a calculated one from the Alexandria database"}, "values": {"plasma_frequency_eV": 2.27, "rms_fermi_velocity_1e5_m_per_s": 2.66, "resistivity_times_mean_free_path_1e-16_ohm_m2": 27.4, "lowest_plasma_frequency_eV": 1.01, "highest_plasma_frequency_eV": 2.69, "resistivity_times_mean_free_path_along_best_axis_1e-16_ohm_m2": 19.7, "resistivity_times_mean_free_path_along_worst_axis_1e-16_ohm_m2": 126}, "ground_state": {"method": "r²SCAN", "program": "dft", "energy_above_hull_meV_per_atom": 9, "magnetic_order": "antiferromagnetic", "kind_of_order_is_decided_in_this_method": false}, "notes_on_the_results": {"notes": ["The plasma frequency is 2.69 eV in the ab plane and 1.01 along c, with a root mean square of 2.27. On their own k-mesh, these sums have 0.82 states per eV and atom at the Fermi level.", "The resistivity times λ is 19.7 × 10⁻¹⁶ Ω m² in the ab plane and 126 along c, with a harmonic mean of 27.4.", "The remaining notes are on the crystal's structure and ground state.", "The magnetic order is undecided, since the lowest states are too close to rank with confidence."]}, "run_times": {"this_property": ["r²SCAN single point with band energies, 10 runs (16 atoms, 196 k-points, spin-polarised): from 27 s (bands at 28 k-points) to 95 s (bands at 320 k-points) on 16 vCPUs (AMD EPYC), summing to 11 min.", "BoltzTraP2, band interpolation and Boltzmann transport, 5 runs (16 atoms, 28 bands): from 3 s (28 irreducible k-points) to 17 s (819 irreducible k-points) on 4 vCPUs (AMD EPYC), summing to 38 s.", "Together these used 3.1 vCPU-hours."]}}